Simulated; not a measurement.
{"formula": "HfNi12Ga3", "space_group": "P4/mmm", "property": "plasma frequency and Fermi velocity", "method": {"name": "r²SCAN", "program": "The DFT code and BoltzTraP2 26.3.1", "known_error": "In our tests on 28 metals, its plasma frequencies missed the measured ones by 13% in the median and were mostly too high, most of all in the magnets Fe and FeSn, at 1.7 and 2.6 times the measured."}, "notes": ["BoltzTraP2 interpolated the bands from 300 irreducible k-points. The sums over the Fermi surface are at 300 K, without spin–orbit coupling. The plasma frequency is Drude's, unscreened. All electrons are taken to have one mean free path λ, which isn't calculated. Correlations that make electrons heavier are left out.", "These are the figures of the magnetic order that is given, and can change much with that order.", "The remaining notes are on the crystal's structure and ground state.", "r²SCAN can give a metal moments that are too large, or that the real one lacks, and can choose the wrong order."], "caution": "The crystal's structure or ground state is in some doubt; see the notes after the results.", "values": {"plasma_frequency_eV": 2.68, "rms_fermi_velocity_1e5_m_per_s": 2.38, "resistivity_times_mean_free_path_1e-16_ohm_m2": 20.5, "lowest_plasma_frequency_eV": 2.09, "highest_plasma_frequency_eV": 2.93, "resistivity_times_mean_free_path_along_best_axis_1e-16_ohm_m2": 16.9, "resistivity_times_mean_free_path_along_worst_axis_1e-16_ohm_m2": 35.3, "spin_polarisation_of_current_percent": 11}, "structure": {"cell": {"a": 3.598, "c": 14.157}, "sites": [["Hf", "1a", 0, 0, 0], ["Ni", "1c", 0.5, 0.5, 0], ["Ni", "1d", 0.5, 0.5, 0.5], ["Ni", "2h", 0.5, 0.5, 0.2554], ["Ni", "4i", 0, 0.5, 0.1339], ["Ni", "4i", 0, 0.5, 0.3774], ["Ga", "1b", 0, 0, 0.5], ["Ga", "2g", 0, 0, 0.2562]], "relaxed_in": "r²SCAN", "starting_structure": "a calculated one from the Materials Project"}, "ground_state": {"method": "r²SCAN", "program": "dft", "energy_above_hull_meV_per_atom": 4, "magnetic_order": "ferromagnetic", "kind_of_order_is_decided_in_this_method": false}, "notes_on_the_results": {"notes": ["The plasma frequency is 2.93 eV in the ab plane and 2.09 along c, with a root mean square of 2.68.", "The resistivity times λ is 16.9 × 10⁻¹⁶ Ω m² in the ab plane and 35.3 along c, with a harmonic mean of 20.5.", "The mean plasma frequency is 2.00 eV for the majority spin and 1.79 eV for the minority spin, which add in squares. In these sums the two spins have 0.09 and 0.47 states per eV and atom, with root-mean-square velocities of 4.51 and 1.73 × 10⁵ m/s. With one relaxation time, the current's spin polarisation is 11%, in favour of the majority spin.", "The remaining notes are on the crystal's structure and ground state.", "The magnetic order is undecided, since the lowest states are too close to rank with confidence."]}, "run_times": {"this_property": ["r²SCAN single point with band energies, 7 runs (16 atoms, 1,352 k-points, spin-polarised): from 44 s (bands at 56 k-points) to 72 s (bands at 160 k-points) on 16 vCPUs (AMD EPYC), summing to 6.7 min.", "BoltzTraP2, band interpolation and Boltzmann transport, 3 runs (16 atoms, 28 bands): from 5 s (56 irreducible k-points) to 8 s (300 irreducible k-points) on 4 vCPUs (Intel Xeon), summing to 18 s.", "Together these used 1.8 vCPU-hours."]}}